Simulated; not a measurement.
{"formula": "BaCuBr4", "space_group": "I-4m2", "property": "effective masses", "method": {"name": "r²SCAN+rVV10 without spin–orbit coupling or phonons, as the bare bands' conductivity masses, averaged over each edge's carriers at 300 K", "program": "The DFT code and BoltzTraP2 26.3.1"}, "notes": ["A carrier's mass is the harmonic mean over directions.", "The distance to the next band is the least at one k-point, among the states within 0.1 eV of the edge.", "The masses are averaged over magnetic domains.", "The moments are held in their order, which a real crystal may have lost at 300 K. Another order, even of nearly the same energy, can halve or double a heavy mass.", "Values are capped at 50 mₑ. A heavier mass is only rough, and the interpolation's noise can make it far too light.", "The remaining notes are on the crystal's structure and ground state.", "Without a U, the gap in r²SCAN+rVV10 of a compound with moments on an open d shell can be several times too narrow.", "r²SCAN+rVV10 can choose the wrong magnetic order, or give one to a crystal that really has none."], "caution": "Some of these results are doubtful; see the notes after them.", "structure": {"cell": {"a": 7.373, "c": 7.938}, "sites": [["Ba", "2a", 0, 0, 0], ["Cu", "2c", 0, 0.5, 0.25], ["Br", "8h", 0.2324, 0.7324, 0.25]], "relaxed_in": "r²SCAN+rVV10", "starting_structure": "a calculated one from the Alexandria database"}, "values": {"electron_mass_mₑ": 6.8, "electron_masses_by_direction_mₑ": {"in the ab plane": 4.7, "along c": "over 50"}, "electron_density_of_states_mass_mₑ": 8.6, "effective_density_of_conduction_states_at_300_K_per_cm3": 6.3e+20, "distance_to_the_next_conduction_band_of_its_spin_eV": 2.61, "hole_mass_mₑ": 2.2, "hole_masses_by_direction_mₑ": {"in the ab plane": 1.5, "along c": "over 50"}, "hole_density_of_states_mass_mₑ": 5.4, "effective_density_of_valence_states_at_300_K_per_cm3": 3.2e+20, "distance_to_the_next_valence_band_of_its_spin_eV": 0.23}, "ground_state": {"method": "r²SCAN+rVV10", "program": "dft", "energy_above_hull_meV_per_atom": 124, "magnetic_order": "antiferromagnetic"}, "notes_on_the_results": {"notes": ["Electrons: 4.66 mₑ in the ab plane and 77 along c, with a harmonic mean of 6.79. Their density-of-states mass, with all bands and valleys, is 8.62 mₑ. At the edge's own wavevector, the next band of its spin lies 4.30 eV higher. Among the states within 0.1 eV of the edge, that vertical distance falls to about 2.61 eV.", "Holes: 1.49 mₑ in the ab plane and 140 along c, with a harmonic mean of 2.22. Their density-of-states mass, with all bands and valleys, is 5.42 mₑ. At the edge's own wavevector, the next band of its spin lies 0.45 eV lower. Among the states within 0.1 eV of the edge, that vertical distance falls to about 0.23 eV.", "The gap of these bands, 0.90 eV, is well under HSE06's, 2.13, but HSE06 can overstate the gaps of such compounds, so either may be the nearer.", "The magnetic cell is twice as large as the crystal's primitive cell. That folds the bands, so the next band can be the same one, brought from another wavevector."], "on_the_method": {"known_error": "We have no test on magnets or on bands as narrow as its electrons', whose masses depend strongly on the functional, and whose real carriers often hop as small polarons."}}, "run_times": {"this_property": ["r²SCAN+rVV10 single point with band energies, 5 runs (12 atoms, 96 k-points, spin-polarised): from 33 s (bands at 32 k-points) to 81 s (bands at 320 k-points) on 16 vCPUs, summing to 5.0 min.", "BoltzTraP2, band interpolation and Boltzmann transport (12 atoms, 8 bands, 450 irreducible k-points): 6 s on 4 vCPUs (AMD EPYC).", "Together these used 81 vCPU-minutes."]}}